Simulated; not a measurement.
{"formula": "Cs3LaDy2Se6", "space_group": "C2/m", "property": "orbital make-up of the electronic states", "method": {"name": "r²SCAN+rVV10, with Löwdin's projections of the states", "program": "our DFT code", "known_error": "In our tests on 61 crystals, our DFT code and VASP agreed within 0.05 eV on a centre and 1 point on a share nine times in ten, but another choice of orbitals often changes a share by 10 to 60% of itself, and typically moves a centre by 0.1 eV, or by 0.3 for an early metal's d and 0.7 for a metal's p."}, "notes": ["Our DFT code projects the states on free atoms' orbitals, made orthogonal by Löwdin's method, and our own script averages over energy, so counts and shares are approximate.", "A shell's centre is the mean energy of the middle 80% of its filled states, over all its element's atoms, and its marks are the means around their 10% and 90% points. Its count includes its share of the bonds, so a formally empty shell has one too.", "Energies are from the valence-band top, and states are counted down to −12 eV, or −17 for Cs 5p, La 5d, Dy 5d and Se 4p. A shell may have gaps between its marks, so its centre is a mean and needn't be a level. Weight in a distant band can pull a mark far out, and the centre too.", "The shares of the highest filled and the lowest empty state are means over any states that are degenerate with them. Those within 0.3 eV can differ, since a flatter band nearby can outweigh that state.", "The rest of the states lies in shells that aren't named, such as most elements' outer s, or in no orbital, as between the atoms. Most metals' empty p shells aren't projected on, so their neighbours' counts and shares take in part of that weight.", "The empty d shell of Cs isn't projected on, so the other atoms' shares take in part of that weight.", "The d shells of La and Dy are wide enough to take in part of the neighbours' states, so their weight in the filled states can be too high.", "The f shell of La is empty in the free atom, so its count is mixed in from other states, and its weight in the filled states depends much on the projection.", "These states are calculated without spin–orbit coupling, which would split Cs 5p and Se 4p.", "The remaining notes are on the crystal's structure and ground state.", "Dy is calculated as trivalent, with its 4f electrons held in the core, so their moment and levels are left out. Its PAW file is pslibrary's, regenerated with an added f projector that was set by agreement with VASP.", "The gap in r²SCAN+rVV10 is usually too narrow, but the 4f levels that are left out, above all Pr's and Tb's, can really lie inside a wide gap, and make the real one narrower still."], "structure": {"cell": {"a": 7.424, "b": 12.855, "c": 8.68, "beta": 106.57}, "sites": [["Cs", "2a", 0, 0, 0], ["Cs", "4g", 0, 0.3362, 0], ["La", "2d", 0, 0.5, 0.5], ["Dy", "4h", 0, 0.167, 0.5], ["Se", "4i", 0.2165, 0, 0.6876], ["Se", "8j", 0.2361, 0.327, 0.689]], "relaxed_in": "r²SCAN+rVV10", "starting_structure": "a calculated one from the Alexandria database"}, "values": {"filled_shells": {"Cs 5p": {"electrons_per_atom": 6.0, "centre_eV": -8.15, "lower_mark_eV": -8.6, "upper_mark_eV": -7.9}, "La 5d": {"electrons_per_atom": 1.7, "centre_eV": null, "lower_mark_eV": null, "upper_mark_eV": -0.9}, "La 4f": {"electrons_per_atom": 0.2, "centre_eV": -0.77, "lower_mark_eV": -3.6, "upper_mark_eV": -0.2}, "Dy 5d": {"electrons_per_atom": 1.8, "centre_eV": null, "lower_mark_eV": null, "upper_mark_eV": -1.0}, "Se 4p": {"electrons_per_atom": 4.9, "centre_eV": -1.32, "lower_mark_eV": -2.4, "upper_mark_eV": -0.4}}, "shares_within_0.3_eV_of_the_valence_band_top_percent": {"Se 4p": 92, "La 4f": 2, "Dy 5d": 1, "La 5d": 1, "the rest": 4}, "shares_within_0.3_eV_of_the_conduction_band_bottom_percent": {"Dy 5d": 38, "La 5d": 26, "Se 4p": 6, "La 4f": 1, "the rest": 29}, "shares_of_the_highest_filled_state_percent": {"Se 4p": 95, "La 4f": 3, "the rest": 2}, "shares_of_the_lowest_empty_state_percent": {"Dy 5d": 38, "La 5d": 26, "Se 4p": 5, "the rest": 31}}, "ground_state": {"method": "r²SCAN+rVV10", "program": "our DFT code", "energy_above_hull_meV_per_atom": 8, "magnetic_order_without_4f_moments": "none"}, "notes_on_the_results": {"notes": ["Part of La 5d lies far down, among the s bands, which pull its lower mark down to −10.7 eV, and can pull its centre too, which comes out at −2.47 eV, so neither is given as a value.", "Part of Dy 5d lies far down, among the s bands, which pull its lower mark down to −10.8 eV, and can pull its centre too, which comes out at −2.47 eV, so neither is given as a value.", "The highest energy at which Cs 5p holds most of the states is −7.81 eV, and the next band begins 4.85 eV above that."]}, "run_times": {"this_property": ["Our DFT code, r²SCAN+rVV10 single point with density of states (12 atoms, 48 k-points, 567-point k-mesh for the density of states): 53 s on 16 vCPUs (Intel Xeon)."]}}